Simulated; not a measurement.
{"property": "capture of carriers at a defect's level", "host": "monoclinic HfO₂", "formula": "HfO2", "space_group": "P2_1/c", "defect": "S on a site of O next to an interstitial H", "symbol": "S_O–H_i", "level": "(+2/+1)", "lies_on": "site 2 of O's 2 kinds (3 Hf at a mean 2.08 Å in the crystal)", "series": ["Capture at the levels of S_O–H_i in monoclinic HfO₂", "Capture at the (+2/+1) level of S_O in monoclinic HfO₂, alone and with a neighbouring defect", "Capture at the (+2/+1) level of H_i in monoclinic HfO₂, alone and with a neighbouring defect"], "method": "Every value is calculated by DFT, and not measured, in our plane-wave PAW DFT code. Each is under its method's name: the screened hybrid HSE06; DD-r²SCAN, which is r²SCAN with a share of 1/ε∞ = 0.22 of unscreened exact exchange; the middle-range hybrid HISS; or plain r²SCAN, whose gap is too narrow. The cell has 144 sites, on r²SCAN's lattice, with one mean-value k-point and smooth cutoffs centred on 510 eV (HSE06 and HISS) and 540 eV (DD-r²SCAN and r²SCAN). Each charge's start came from a search of many sites, shapes and spins in r²SCAN and HSE06, on an earlier build. HSE06 relaxed those starts. To find two states that a downhill path joins, one charge's structure is then given the other charge and relaxed. Each method relaxed both states at those spins, and followed each along the line through the minima, with closed shells kept unpolarised. Lower electronic states were searched for at both minima's structures, and not at the other points. The points take a looser SCF tolerance than the default, which moved a test's energy by under 0.2 meV. Where the carrier leaves its orbital on the defect, the difference of the two curves is extended as a straight line. Levels have Kumagai and Oba's correction (Phys. Rev. B 89, 195205), and count from that method's own band edges. The ions beyond the cell are added, as a second vibration that a point charge displaces, to the relaxation energies, Huang–Rhys factors, light, barriers and cross-sections. Cross-sections follow Alkauskas, Yan and Van de Walle (Phys. Rev. B 90, 075202), on each method's anharmonic curves. All take HSE06's electron–phonon coupling with the bands within 26 meV of the edge, uncorrected for the cell's charge, and a point charge's Sommerfeld factor at HSE06's harmonic mean mass. That analysis is by our own code. There is no spin–orbit coupling, dispersion term, vibrational entropy or narrowing of the gap by vibrations.", "lab_check": {"result": "This kind missed most of the marks that were set before it was compared with measurements. Only its levels passed. The figures are HSE06's, mostly for Si, Ge and GaN, and no gate oxide or silicon nitride was checked.", "levels": "Passed in HSE06 and DD-r²SCAN, and missed in the other two. 55 of 57 were found, and missed by 0.13 eV on average (10% of the gap), and by up to 0.67. DD-r²SCAN's missed by 0.13, HISS's by 0.18 and r²SCAN's by 0.28. Differences within a host missed by 0.14 eV, which is 90% of their mean size, though those over 0.2 eV had the right sign in 93% of pairs. The only three in oxides (Ga₂O₃ and ZnO) were all about 0.4 eV too shallow (34 to 71% of their depth). HSE06's gaps of GaN and AlN are 8% too narrow, and the other hybrids' 5 to 16% too wide. Oxides' gaps may be further off.", "relaxation_energies": "Missed. 20 were too large by 0.17 eV on average (53% of the measured mean), as an offset and not a factor, and the other hybrids' were larger still. In GaN about 0.07 eV of that comes from how the measured ones are defined. Changes within a host were good to 28%, and those over 0.1 eV had the right sign in 96% of pairs. Ten phonon energies were 37% too low, largely as they leave out the ions beyond the cell.", "light": "Missed. All 16 energies were too low, by 0.45 eV on average (17%; DD-r²SCAN's missed by 12% and HISS's by 11%) and by up to 1.3 in ZnO, though changes over 0.2 eV within a host all had the right sign. Ten widths in GaN were within 11% on average, but their order was unreliable.", "cross_sections": "Missed badly. 30 of 44 got a value. The 16 that release under three times their relaxation energy were off by a median factor of 10, and by up to 10⁵. The other 14 were off by a median factor of about 6,000, and by up to 10¹⁰ or more, nearly all too low, as were all 7 at attractive centres.", "barriers": "Missed. The cross-sections' own had a value for only 11, which missed by 0.02 eV on average, or as much as their size. Of the 16 classical barriers on the curves, 8 were under 0.1 eV, and the rest were 0.12 to 2.3 eV. So a high barrier or a small cross-section here doesn't show that the real capture is slow."}, "known_error": "A random sample, of 69 levels of 25 defects, was repeated in HSE06 in a cell about twice as large, at one k-point. In gaps over 2 eV the levels moved by 0.3% of the gap on average, the relaxation energies by 1.5% of their mean and the barriers by 5% of theirs. In narrower gaps those were 1.3%, 7% and 27%, the last mostly in a few cases. Cross-sections typically moved under twofold, but at worst by over 10⁵ (in Ge). By the later, fuller set of those repeats, about one in nine distances between the minima, and one in seven Huang–Rhys factors, moved by 10% or more. Searching 26 crossings in all coordinates changed their barriers by about 20% of their mean, and lowered 5 by over 0.1 eV. In a small cell, VASP's HSE06 repeated 172 sums of the two relaxation energies to 0.3% of their mean in the wider gaps, and to 0.5% in the narrower. In one more it ended in another electronic state, and was 55% higher. A barrier that rests on an extended curve is rough. Searching 61 defects again, with three times the random moves, found a lower state at 7 of their 183 stable charges (4%).", "definitions": "Q is the mass-weighted distance along the straight line from the higher charge's minimum (x = 0) to the lower's (x = 1). A charge's relaxation energy is its energy at the other's structure above its own minimum. Its phonon energy is from the cell's curvature along Q about that minimum, and its Huang–Rhys factor counts the phonons in its relaxation. A barrier on the curves is the least classical energy at which the two states meet, with the carrier at its band's edge. Tunnelling or a crossing off the line can make a real activation energy far lower, and a repulsive centre's field adds to it. Marcus's is (released − λ)²/4λ, for the mean relaxation energy λ, where the two are within twofold. A capture is inverted if it releases more than the final charge's relaxation energy. Light's energies are vertical ones, between the level and that band's edge. They're given where they lie in the gap and both charges keep the carrier on the defect, and don't show that it glows. A width is at half height, for a Gaussian. It takes one vibration along the line for all those in the cell, and so is narrower than they would give wherever soft and stiff ones both take part. A cross-section is for direct capture by many phonons alone, into one final structure, and is the coefficient over √(3kT/m), with the density-of-states mass. It leaves out capture through excited or hydrogen-like states, other vibrations, Auger capture and light, so a real one can be far larger. The carrier is taken to be in its band, though many oxides trap holes by themselves. A host's atom between the sites, with an empty site beside it, has sometimes just swung aside by about 1 Å, with its bonds whole. A small v is a vacancy.", "notes_with_values_in_HSE06_unless_they_name_another_method": ["In this host HSE06 traps a hole with no defect, about 0.11 eV from its band's edge. So a defect binds one only by as much as its level is deeper than that.", "Some of these results are doubtful; see the notes after them."], "band_gap_eV": {"HSE06": 5.72, "DD-r²SCAN": 6.58, "HISS": 6.58, "r²SCAN": 4.59}, "level_above_valence_band_eV": {"HSE06": 1.37, "DD-r²SCAN": 1.78, "HISS": 1.83, "r²SCAN": 0.69}, "distance_between_the_minima_u½Å": {"HSE06": 2.94, "DD-r²SCAN": 2.97, "HISS": 2.97, "r²SCAN": 2.72}, "longest_move_of_an_atom_Å": {"HSE06": 0.28, "DD-r²SCAN": 0.29, "HISS": 0.29, "r²SCAN": 0.25}, "part_of_each_relaxation_energy_from_ions_beyond_the_cell_eV": 0.28, "states": [{"charge": 2, "net_spin_μB": 1, "structure_in_HSE06": "One S lies between the sites, with 8 O at 2.35 to 2.96 Å and 4 Hf at 2.44 to 2.88 Å. One H lies between the sites, with 1 O at 0.97 Å. A 3-fold site of O is empty, 1.01 Å from the S and 3.88 Å from the H. Those two atoms are 3.52 Å apart. Only an atom's twelve nearest neighbours are counted, and others may be as near as the last.", "relaxation_energy_eV": {"HSE06": 1.1, "DD-r²SCAN": 1.15, "HISS": 1.21, "r²SCAN": 0.91}, "phonon_energy_meV": {"HSE06": 30, "DD-r²SCAN": 30, "HISS": 32, "r²SCAN": 29}, "Huang_Rhys_factor": {"HSE06": 31.0, "DD-r²SCAN": 32.0, "HISS": 33.0, "r²SCAN": 25.0}}, {"charge": 1, "net_spin_μB": 0, "structure_in_HSE06": "One S lies 0.78 Å from a 3-fold site of O, with 4 Hf at 2.38 to 3.00 Å and 8 O at 2.67 to 3.03 Å. One H lies between the sites, with 1 O at 0.97 Å. Those two atoms are 3.55 Å apart. Only an atom's twelve nearest neighbours are counted, and others may be as near as the last.", "relaxation_energy_eV": {"HSE06": 1.45, "DD-r²SCAN": 1.51, "HISS": 1.58, "r²SCAN": 1.25}, "phonon_energy_meV": {"HSE06": 34, "DD-r²SCAN": 34, "HISS": 35, "r²SCAN": 33}, "Huang_Rhys_factor": {"HSE06": 38.0, "DD-r²SCAN": 39.0, "HISS": 40.0, "r²SCAN": 32.0}}], "electron_capture": {"reaction": "S_O–H_i(+2) + e⁻ → S_O–H_i(+1)", "centre": "attractive", "energy_released_eV": {"HSE06": 4.35, "DD-r²SCAN": 4.8, "HISS": 4.74, "r²SCAN": 3.9}, "barrier_rests_on_an_extended_curve_in": "HSE06 and r²SCAN", "Marcus's_barrier_eV": {"HSE06": 1.87, "DD-r²SCAN": 2.27, "HISS": 2.0, "r²SCAN": 1.83}, "emitted_light_eV": {"HSE06": 2.91, "DD-r²SCAN": 3.29, "HISS": 3.16, "r²SCAN": 2.65}, "its_width_at_0_K_eV": {"HSE06": 0.61, "DD-r²SCAN": 0.63, "HISS": 0.65, "r²SCAN": 0.58}, "absorbed_light_that_frees_the_carrier_eV": {"HSE06": 5.45, "DD-r²SCAN": 5.94, "HISS": 5.95}, "doubts_on_the_cross_section": "In HSE06 the capture releases over three times its relaxation energy, where one vibration gives far too little, and other routes usually take over. An attractive centre often captures much faster through its hydrogen-like states.", "direct_multiphonon_cross_section_at_300_K_cm²": {"HSE06": "under 1e-24", "DD-r²SCAN": "under 1e-24", "HISS": "under 1e-24", "r²SCAN": 1.4e-24}, "in_HSE06": {"coupling_eV_per_u½Å": 0.025, "coupling_taken_at": "S_O–H_i(+1)", "Sommerfeld_factor_at_300_K": 21.0}}, "hole_capture": {"reaction": "S_O–H_i(+1) + h⁺ → S_O–H_i(+2)", "centre": "repulsive", "energy_released_eV": {"HSE06": 1.37, "DD-r²SCAN": 1.78, "HISS": 1.83, "r²SCAN": 0.69}, "barrier_on_the_curves_eV": {"HSE06": 0.02, "r²SCAN": 0.02}, "Marcus's_barrier_eV": {"HSE06": 0.0, "DD-r²SCAN": 0.04, "HISS": 0.03, "r²SCAN": 0.04}, "emitted_light_eV": {"HSE06": 0.27, "DD-r²SCAN": 0.64, "HISS": 0.62}, "its_width_at_0_K_eV": {"DD-r²SCAN": 0.48, "HISS": 0.49}, "absorbed_light_that_frees_the_carrier_eV": {"HSE06": 2.81, "DD-r²SCAN": 3.29, "HISS": 3.42, "r²SCAN": 1.94}, "direct_multiphonon_cross_section_at_300_K_cm²": {"HSE06": 6.3e-18, "DD-r²SCAN": 4.9e-19, "HISS": 6.2e-19, "r²SCAN": 5.1e-18}, "its_range_among_the_hybrids_in_decades": 1.1, "in_HSE06": {"coupling_eV_per_u½Å": 0.014, "coupling_taken_at": "S_O–H_i(+2)", "Sommerfeld_factor_at_300_K": 0.0014, "coefficient_at_300_K_cm³_per_s": 4.2e-11, "cross_section_cm²": {"150 K": 7.9e-19, "450 K": 1.6e-17}, "its_activation_energy_near_300_K_eV": 0.07}}, "agreement_between_methods": {"the_level_lies": {"in the gap's lower half": "HSE06, DD-r²SCAN, HISS and r²SCAN"}, "the_lower_barrier_on_the_curves_is": {"the hole's": "HSE06, DD-r²SCAN, HISS and r²SCAN"}, "the_electron's_capture_is": {"inverted": "HSE06, DD-r²SCAN, HISS and r²SCAN"}, "the_hole's_capture_is": {"inverted": "HSE06, DD-r²SCAN and HISS", "not inverted": "r²SCAN"}, "range_of_λ_among_the_hybrids_as_percent_of_its_mean": 9}, "atoms_in_HSE06": {"orbital_that_takes_the_carrier": "By Löwdin's projections at x = 0.5 and one k-point, which can make like atoms differ, it has 50% on S1 (mostly p) and 21% on O5 (mostly p), and 2% on the half of the atoms that is furthest from the defect.", "bonds_and_near_distances_that_change_most_Å_from_+2_to_+1": ["S1–O5 2.35 → 2.76", "Hf1–S1 2.880 → 2.569", "Hf6–S1 2.811 → 3.004", "O8–Hf8 2.261 → 2.160", "O6–Hf2 2.241 → 2.317", "O9–Hf6 2.210 → 2.279", "O6–Hf7 2.319 → 2.252"], "columns": "atom | place at x = 0, in Å from the defect's middle | move to x = 1, in Å | moments at x = 0 and 1, in μB | Bader charges likewise", "nearest_atoms": ["S1 | -0.52 0.91 0.46 | -0.01 0.03 -0.27 | 0.47 0.00 | -0.77 -1.17", "H1 | 0.80 -2.31 -0.06 | 0.02 -0.02 0.01 | 0.00 0.00 | 0.60 0.60", "O1 | 0.49 -1.50 0.38 | 0.01 -0.01 -0.01 | 0.01 0.00 | -1.33 -1.34", "O2 | -0.29 -3.79 -0.39 | 0.00 -0.01 0.00 | 0.00 0.00 | -1.37 -1.37", "O3 | 2.11 -3.42 1.30 | 0.00 0.00 0.00 | 0.00 0.00 | -1.41 -1.41", "Hf1 | -1.05 0.69 -2.36 | 0.03 -0.01 0.04 | 0.04 0.00 | 2.74 2.71", "Hf2 | -1.60 3.12 0.36 | 0.02 -0.02 0.04 | 0.02 0.00 | 2.69 2.68", "Hf3 | 1.76 0.31 -0.15 | -0.03 0.00 0.00 | 0.02 0.00 | 2.68 2.67", "Hf4 | -1.58 -2.33 0.31 | 0.00 0.01 -0.02 | 0.00 0.00 | 2.77 2.77", "O7 | 0.74 -0.25 -1.95 | 0.05 -0.03 -0.08 | 0.03 0.00 | -1.36 -1.36", "Hf5 | 1.03 -1.88 2.53 | 0.00 0.01 0.00 | 0.00 0.00 | 2.77 2.77", "O8 | -2.09 -0.82 -1.10 | -0.07 -0.07 -0.05 | 0.04 0.00 | -1.40 -1.40", "Hf6 | -1.90 0.72 2.90 | 0.04 0.06 -0.03 | 0.00 0.00 | 2.77 2.77", "Hf7 | -3.68 0.34 -0.11 | 0.02 0.01 -0.03 | 0.00 0.00 | 2.78 2.78", "O9 | -2.97 -0.78 4.12 | 0.00 0.00 -0.01 | 0.00 0.00 | -1.40 -1.40", "Hf8 | -3.26 -1.85 -2.74 | 0.00 0.00 -0.01 | 0.00 0.00 | 2.78 2.77"]}, "curves_in_HSE06": {"columns": "x | Q in u½Å | the cell's energy in eV above its own minimum, of S_O–H_i(+2) | of S_O–H_i(+1). Brackets mark a point that the curve leaves out, as one charge's electrons are changing their state there or before it, and a dash one that wasn't obtained.", "points": ["-1.14 | -3.36 | 1.411 | (5.344)", "-0.77 | -2.28 | 0.619 | 3.710", "-0.40 | -1.17 | 0.156 | 2.297", "0.00 | 0.00 | 0.000 | 1.163", "0.25 | 0.74 | 0.056 | 0.652", "0.50 | 1.47 | 0.217 | 0.289", "0.75 | 2.21 | 0.473 | 0.073", "1.00 | 2.94 | 0.815 | 0.000", "1.35 | 3.96 | 1.424 | 0.145", "1.70 | 5.01 | (2.151) | 0.615", "2.05 | 6.02 | – | 1.424", "2.38 | 7.02 | – | 2.635"]}, "host_crystal": {"primitive_cell_Å": ["5.1136 0.0000 -0.0068", "0.0000 5.1816 0.0000", "-0.8647 0.0000 5.2237"], "supercell_matrix": [[-1, 2, -1], [1, 2, 1], [2, -1, -1]], "nearest_image_Å": 12.4, "means_over_directions_in_r²SCAN": {"optical_permittivity": 4.55, "static_permittivity": 17.6, "mean_longitudinal_optical_phonon_meV": 83}, "masses_of_one_band_and_valley_in_HSE06": {"electron": {"density_of_states": 1.6, "harmonic_mean": 1.3}, "hole": {"density_of_states": 3.1, "harmonic_mean": 2.7}}}, "notes_on_the_results": {"notes_with_values_in_HSE06_unless_they_name_another_method": ["In S_O–H_i(+2), S has left its site.", "S_O–H_i(+2) is never the lowest charge (a negative U), by at least 0.48 eV: +3 and +1 are equal at 1.85 eV from the valence band's edge."]}, "run_times": ["HSE06 relaxation and search for lower electronic states in our DFT code, 3 runs (145 atoms): 31 to 35 s each on one H100.", "HSE06 in our DFT code: both charges' relaxations, the points of both curves, and the searches for lower electronic states (145 atoms): 232 s on one H100.", "HSE06 relaxation of the perfect supercell, and band edges in the primitive cell, in our DFT code (144 atoms): 19 s on one H200.", "HSE06 electron–phonon couplings with the band edges in our DFT code (145 atoms): 176 s on one H100.", "DD-r²SCAN in our DFT code: both charges' relaxations, the points of both curves, and the searches for lower electronic states (145 atoms): 297 s on one H100.", "DD-r²SCAN relaxation of the perfect supercell, and band edges in the primitive cell, in our DFT code (144 atoms): 17 s on one H200.", "HISS in our DFT code: both charges' relaxations, the points of both curves, and the searches for lower electronic states (145 atoms): 301 s on one H100.", "HISS relaxation of the perfect supercell, and band edges in the primitive cell, in our DFT code (144 atoms): 49 s on one H200.", "r²SCAN in our DFT code: both charges' relaxations, the points of both curves, and the searches for lower electronic states (145 atoms): 1,332 s on 32 vCPUs (AMD EPYC 9755).", "r²SCAN relaxation of the perfect supercell, and band edges in the primitive cell, in our DFT code (144 atoms): 20 s on 32 vCPUs (AMD EPYC)."]}